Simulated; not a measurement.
{"formula": "Ge2SiS6", "space_group": "Ibam", "property": "Seebeck coefficient against doping and temperature", "of": {"carriers": "electrons"}, "method": {"name": "Boltzmann equation at a constant relaxation time, on HSE06's bands with spin–orbit coupling, as our own script fitted them to its levels and r²SCAN's", "program": "The DFT code and BoltzTraP2 26.3.1", "known_error": "In our only tests with gaps over 1 eV in r²SCAN, on three oxides and TiCoSb, whose gaps reach 2.2 eV, it fell short of all 14 measured coefficients, typically by a third. Our checks add no k-points between the lines that a note describes, so a value can occasionally be off by several times what they show, above all where many bands cross near an edge, as in a supercell."}, "notes": ["Each mass is that of one parabolic band with as many electrons and the same conductivity or Seebeck coefficient.", "The values without an axis are for grains of all orientations side by side.", "While one sign of carrier conducts, the coefficient depends on how the relaxation time changes with energy, and not on its length. The second set of values has scattering in proportion to the density of states, which in doped crystals missed measurements by more, nearly always falling short, and sometimes had the wrong sign.", "The highest power factor is sought among the dopings of 10¹⁷ to 10²¹ per cm³ that give the coefficient the carriers' own sign, and leave the Fermi level within 0.5 eV of the gap.", "Doping only moves the Fermi level in the static crystal's bands, which is crude at 10²¹ per cm³. Phonon drag and polarons are left out, and whether the crystal can be so doped or so heated isn't calculated.", "The remaining notes are on the crystal's structure and ground state.", "The gap in r²SCAN is typically 20 to 30% too narrow, by our tests."], "structure": {"cell": {"a": 5.983, "b": 12.701, "c": 11.409}, "sites": [["Ge", "8j", 0.0899, 0.1688, 0], ["Si", "4a", 0, 0, 0.25], ["S", "8j", 0.2175, 0.3344, 0], ["S", "16k", 0.2416, 0.0902, 0.1565]], "relaxed_in": "r²SCAN", "starting_structure": "a calculated one from the Alexandria database"}, "values": {"net_doping_per_cm3": [1e+18, 1e+19, 1e+20, 1e+21], "seebeck_coefficient_microvolt_per_K": {"300 K": [-551, -356, -179, -41], "600 K": [-645, -447, -253, -88], "900 K": [-694, -496, -300, -121]}, "seebeck_coefficient_with_scattering_by_density_of_states_microvolt_per_K": {"300 K": [-454, -261, -112, -18], "600 K": [-584, -388, -204, -51], "900 K": [-643, -446, -253, -79]}, "seebeck_coefficient_by_axis_microvolt_per_K": {"a": {"300 K": [-531, -336, -158, -41], "600 K": [-628, -430, -238, -89], "900 K": [-683, -485, -290, -119]}, "b": {"300 K": [-515, -320, -145, -30], "600 K": [-612, -414, -223, -87], "900 K": [-672, -474, -280, -123]}, "c": {"300 K": [-573, -378, -198, -42], "600 K": [-659, -460, -265, -89], "900 K": [-702, -503, -306, -121]}}, "conductivity_over_relaxation_time_1e18_per_ohm_m_s": {"300 K": [0.041, 0.41, 3.7, 26], "600 K": [0.033, 0.33, 3.2, 26], "900 K": [0.029, 0.29, 2.9, 25]}, "conductivity_over_relaxation_time_by_axis_1e18_per_ohm_m_s": {"a": {"300 K": [0.049, 0.48, 4.0, 23], "600 K": [0.033, 0.33, 3.1, 23], "900 K": [0.028, 0.28, 2.7, 22]}, "b": {"300 K": [0.012, 0.11, 0.9, 3.7], "600 K": [0.0071, 0.07, 0.64, 4.0], "900 K": [0.0055, 0.055, 0.52, 4.0]}, "c": {"300 K": [0.063, 0.63, 6.2, 53], "600 K": [0.059, 0.59, 5.8, 52], "900 K": [0.055, 0.55, 5.4, 49]}}, "fermi_level_above_the_conduction_band_bottom_eV": {"300 K": [-0.09, -0.03, 0.04, 0.2], "600 K": [-0.26, -0.14, -0.01, 0.19], "900 K": [-0.44, -0.26, -0.08, 0.17]}, "conductivity_mass_in_electron_masses": {"300 K": [0.68, 0.69, 0.76, 1.1], "600 K": [0.85, 0.85, 0.88, 1.1], "900 K": [0.96, 0.96, 0.98, 1.1]}, "seebeck_mass_in_electron_masses": {"300 K": [1.6, 1.6, 1.7, 1.4], "600 K": [1.6, 1.6, 1.6, 1.6], "900 K": [1.6, 1.6, 1.6, 1.5]}, "highest_power_factor_over_relaxation_time_1e10_W_per_m_K2_s": {"300 K": 12, "600 K": 25, "900 K": 39}, "doping_at_that_power_factor_per_cm3": {"300 K": 1e+20, "600 K": 3e+20, "900 K": 6e+20}, "seebeck_coefficient_at_that_power_factor_microvolt_per_K": {"300 K": -153, "600 K": -165, "900 K": -161}, "gap_of_these_bands_eV": 2.73}, "ground_state": {"method": "r²SCAN", "program": "dft", "energy_above_hull_meV_per_atom": 52, "magnetic_order": "none"}, "notes_on_the_results": {"notes": ["The bands are r²SCAN's, corrected by a fit to HSE06's own levels at 36 k-points. Near the edges the fit misses a point that is left out of it by about 4 meV, on average.", "The bands have a gap of 2.73 eV, against a gap of 1.99 eV in r²SCAN with spin–orbit coupling.", "Within 0.3 eV of their bottom, the conduction bands have minima at a point near k = (0.31, 0, 0.01) (2 valleys), at a point near k = (0.51, 0.02, 0.01) (2 valleys, 0.04 eV higher), at a point near k = (0.42, 0, 0) (2 valleys, 0.24 eV higher) and at the zone-boundary point k = (0, 1, 0) (one valley, 0.25 eV higher). Here k is in the reciprocal axes of the conventional cell. Valleys with a barrier of under 15 meV between them count as one. Where two bands cross, the interpolation can make the crossing look like a valley.", "The sums count the calculated bands' states within 1.2 eV of the band edges, with BoltzTraP2's limit on the Fermi function's argument (fd._FD_XMAX) set to 60. For the second set, our script finds the mean squared velocity at each energy in bins of 0.005 meV, on up to eight randomly shifted k-meshes.", "BoltzTraP2 interpolated the bands from 4,785 k-points that symmetry leaves distinct, and misses further points near the edges by about 1 meV. The crystal's lattice planes lie up to 8.5 Å apart, so each k-point near a band edge was put on a line of 16 across the zone, at right angles to those planes. As a check, the sums were repeated with lines of half as many, with other random shifts. That changes the given tables of Seebeck coefficients and conductivities by 1% or less, with a coefficient's size taken as at least 86 μV/K and at most 500.", "The remaining notes are on the crystal's structure and ground state.", "The crystal's relaxation began in space group C2/c with 18 atoms in the primitive cell, and ended within 0.03 Å of the higher symmetry of space group Ibam."]}, "run_times": {"this_property": ["r²SCAN+SOC single point with band energies, 8 runs (18 atoms, 24 k-points): from 12 s (bands at 6 k-points) to 65 s (bands at 87 k-points) on 16 vCPUs (AMD EPYC), summing to 6.7 min.", "Gaussian-process model of a hybrid's correction to the bands, 3 runs: 4 to 5 s each on 4 vCPUs (AMD EPYC), summing to 13 s.", "HSE06+SOC single point with band energies, 2 runs (18 atoms, 12 k-points, light settings): 71 s (bands at 12 k-points) and 97 s (bands at 18 k-points) on 32 vCPUs (AMD EPYC).", "r²SCAN+SOC single point with band energies, 41 runs (18 atoms, 24 k-points): from 58 s to 5.9 min (both of those: bands at 106 k-points) on 16 vCPUs (Intel Xeon), summing to 93 min.", "BoltzTraP2, band interpolation and Boltzmann transport (18 atoms, 15 bands, 4,785 irreducible k-points): 3.7 min on 16 vCPUs (AMD EPYC).", "BoltzTraP2, band interpolation and Boltzmann transport (18 atoms, 15 bands, 2,241 irreducible k-points): 42 s on 4 vCPUs (Intel Xeon).", "BoltzTraP2, band interpolation and search for valleys (18 atoms, 15 bands, 420 irreducible k-points): 4 s on 4 vCPUs (AMD EPYC).", "Together these used 29 vCPU-hours."]}}